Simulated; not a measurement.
{"formula": "CuAuBi", "space_group": "P-3m1", "property": "orbital make-up of the electronic states", "method": {"name": "r²SCAN+rVV10, with Löwdin's projections of the states", "program": "our DFT code", "known_error": "In our tests on 61 crystals, our DFT code and VASP agreed within 0.05 eV on a centre and 1 point on a share nine times in ten, but another choice of orbitals often changes a share by 10 to 60% of itself, and typically moves a centre by 0.1 eV, or by 0.3 for an early metal's d and 0.7 for a metal's p."}, "notes": ["Our DFT code projects the states on free atoms' orbitals, made orthogonal by Löwdin's method, and our own script averages over energy, so counts and shares are approximate.", "A shell's centre is the mean energy of the middle 80% of its filled states, over all its element's atoms, and its marks are the means around their 10% and 90% points. Its count includes its share of the bonds, so a formally empty shell has one too.", "Energies are from the Fermi level, and states are counted down to −12 eV, or −17 for Bi 6s and Bi 6p. A shell may have gaps between its marks, so its centre is a mean and needn't be a level. Weight in a distant band can pull a mark far out, and the centre too.", "Densities of states are of both spins, and are converged to about 5%, except beside narrow peaks and in dips. Those at the Fermi level are averaged over about 0.1 eV, so beside a steep edge they take in its tail.", "The rest of the states lies in shells that aren't named, such as most elements' outer s, or in no orbital, as between the atoms. Most metals' empty p shells aren't projected on, so their neighbours' counts and shares take in part of that weight.", "These states are calculated without spin–orbit coupling, which would split Au 5d and Bi 6p."], "structure": {"cell": {"a": 4.09, "c": 8.537}, "sites": [["Cu", "2d", "1/3", "2/3", 0.0161], ["Au", "2c", 0, 0, 0.1651], ["Bi", "2d", "1/3", "2/3", 0.6495]], "relaxed_in": "r²SCAN+rVV10", "starting_structure": "a calculated one from the Alexandria database"}, "values": {"filled_shells": {"Cu 3d": {"electrons_per_atom": 9.8, "centre_eV": -2.64, "lower_mark_eV": -4.4, "upper_mark_eV": -1.7}, "Au 5d": {"electrons_per_atom": 9.6, "centre_eV": -5.02, "lower_mark_eV": -6.2, "upper_mark_eV": -2.9}, "Bi 6s": {"electrons_per_atom": 1.9, "centre_eV": -10.94, "lower_mark_eV": -12.4, "upper_mark_eV": -4.9}, "Bi 6p": {"electrons_per_atom": 3.3, "centre_eV": -2.94, "lower_mark_eV": -6.4, "upper_mark_eV": -0.5}}, "states_at_the_fermi_level_per_eV_per_atom": 0.31, "mean_states_per_eV_per_atom_in_ranges_from_the_fermi_level": {"−1.5 to 0 eV": 0.49, "−0.3 to 0 eV": 0.37, "0 to 0.3 eV": 0.3, "0 to 1.5 eV": 0.35}, "shares_at_the_fermi_level_percent": {"Bi 6p": 55, "Cu 3d": 10, "Au 5d": 8, "Bi 6s": 3, "the rest": 24}, "states_at_the_fermi_level_per_eV_per_atom_of_its_element": {"Cu 3d": 0.098, "Au 5d": 0.076, "Bi 6s": 0.026, "Bi 6p": 0.51}}, "ground_state": {"method": "r²SCAN+rVV10", "program": "our DFT code", "energy_above_hull_meV_per_atom": 84, "magnetic_order": "none"}, "notes_on_the_results": {"notes": ["Within 1.5 eV of the Fermi level the density of states, per eV and atom and averaged over about 0.1 eV, is highest (0.57) at −1.35 eV. Within 1.5 eV of the Fermi level it is lowest (0.30) at +0.15 eV."]}, "run_times": {"this_property": ["Our DFT code, r²SCAN+rVV10 single point with density of states (6 atoms, 400 k-points, 2,888-point k-mesh for the density of states): 15 s on 16 vCPUs (AMD EPYC)."]}}